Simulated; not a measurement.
{"formula": "Sr3Ti2O7", "space_group": "I4/mmm", "property": "the gap and the moments in HISS, a hybrid with two range separations", "method": {"name": "a middle-range hybrid, starting from the crystal as relaxed in r²SCAN", "program": "dft", "run_in": "HISS", "in_general": "HISS has exact exchange only at middle range (Lucero et al., 2012). Spin–orbit coupling and zero-point motion are left out. Allowing for those, in our tests it usually beat HSE06 in main-group semiconductors above 1.5 eV (tetrahedral ones mostly within 0.3), copper and silver halides, and wide-gap ionic crystals, though there it stays too narrow. Narrower gaps were too wide, and transition-metal oxides' by up to 3 eV. The DFT code gives the levels and the moments, and our own scripts find the band edges among them.", "caveats": ["The authors of HISS fitted its three parameters partly to the band gaps of a small set of solids, and this crystal may have been among them."]}, "notes": ["The DFT code calculated the crystal as relaxed in r²SCAN, with no atom moved, in HISS, which has exact exchange only at middle range, on PBE: at most 36%, where two electrons are 0.8 Å apart, and none where they meet or are far apart."], "structure": {"cell": {"a": 3.902, "c": 20.343}, "sites": [["Sr", "2a", 0, 0, 0], ["Sr", "4e", 0, 0, 0.1843], ["Ti", "4e", 0, 0, 0.4024], ["O", "2b", 0, 0, 0.5], ["O", "4e", 0, 0, 0.3064], ["O", "8g", 0, 0.5, 0.0961]], "relaxed_in": "r²SCAN", "starting_structure": "a measured one from the Crystallography Open Database"}, "values": {"band_gap_by_HISS_in_eV": 4.17, "excess_of_the_least_direct_gap_over_the_band_gap_by_HISS_in_eV": 0.3}, "notes_on_the_results": {"notes": ["Band gap (HISS): 4.17 eV, indirect, from the zone-boundary point k = (0.5, 0.5, 0) to Γ. The least direct gap is 4.47 eV, at Γ. r²SCAN's own gap is 2.35 eV, and its least direct gap is 2.62 eV. Here k is in the reciprocal axes of the conventional cell."]}, "run_times": {"this_calculation": ["HISS single point with band energies (12 atoms, 64 k-points, bands at 4 k-points): 16 min on 16 vCPUs (Intel Xeon)."]}}